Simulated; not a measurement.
{"formula": "Ba4TeSe2S", "space_group": "Imma", "property": "large polarons", "method": {"name": "r²SCAN+rVV10, by Fröhlich's model and Feynman's solution of it, from the band masses, the Born charges and the vibrations at Γ, with the response to a field in r²SCAN", "program": "dft", "known_error": "In our tests on six simple semiconductors and halides, the electrons' coupling lay within 20% of the value that follows from measurements in five (listed by Devreese, arXiv:cond-mat/0004497) and was half of it in CuCl (whose measured phonon we took from memory), and holes, edges of d or f bands and compounds of Pb, Bi or Po weren't tested."}, "notes": ["Spin–orbit coupling is left out. Where an edge is made of the levels of Te or Se, other than s levels, it can change that carrier's mass severalfold, and the other values change with the mass.", "Masses are in electron masses, at the polar phonons' energy from each band edge, and α is the Fröhlich coupling. The model leaves out short-range forces, which can trap a carrier whatever its α.", "The remaining notes are on the crystal's structure and ground state.", "The gap in r²SCAN+rVV10 is typically 20 to 30% too narrow, by our tests.", "With spin–orbit coupling a gap in r²SCAN+rVV10 is usually too narrow, so it needn't be nearer the real one than the gap without."], "values": {"electron_frohlich_coupling": 2.11, "electron_polaron_binding_meV": 48, "electron_polaron_mass_m_e": 0.63, "hole_frohlich_coupling": 2.61, "hole_polaron_binding_meV": 59, "hole_polaron_mass_m_e": 1.1, "mean_longitudinal_polar_phonon_meV": 22}, "structure": {"cell": {"a": 9.42, "b": 9.427, "c": 13.33}, "sites": [["Ba", "8h", 0, 0.01, 0.747], ["Ba", "8i", 0.2448, 0.25, 0.5047], ["Te", "4c", 0.25, 0.25, 0.25], ["Se", "4a", 0, 0, 0], ["Se", "4d", 0.25, 0.25, 0.75], ["S", "4b", 0, 0, 0.5]], "relaxed_in": "r²SCAN+rVV10", "starting_structure": "a calculated one from the Alexandria database"}, "ground_state": {"method": "r²SCAN+rVV10", "program": "dft", "energy_above_hull_meV_per_atom": 32, "magnetic_order": "none"}, "notes_on_the_results": {"notes": ["ε∞ is 4.88 and ε₀ is 13.1, and 1/ε∞ − 1/ε₀, as a mean over directions, is 0.128. The longitudinal polar modes that screen most lie between 18 and 24 meV.", "Electrons, at Γ: the conductivity mass is 0.42, and α uses ⟨√m⟩² = 0.43, over 3 bands. Summed over the polar modes, α is 2.11, and with a mean phonon of 22 meV the length √(ħ/2mω) is 20.1 Å. The polaron is bound by 47.6 meV, and its mass is 0.63. The bands' mixing, which is left out, would make the polaron heavier.", "Holes, at Γ: the conductivity mass is 0.58, and α uses ⟨√m⟩² = 0.66. Summed over the polar modes, α is 2.61, and with a mean phonon of 22 meV the length √(ħ/2mω) is 16.2 Å. The polaron is bound by 59.4 meV, and its mass is 1.1. With the band's anisotropy, the coupling is taken to add to the polaron's mass as α = 3.11 would in a round band. By direction and band, the masses run from about 0.29 to 1.7 or more, so one mass stands for them only roughly."]}, "run_times": {"this_property": ["r²SCAN+rVV10 finite-difference Γ-point phonons with their ground state (16 atoms, 3×3×3 k-mesh): 99 s on 16 vCPUs (AMD EPYC).", "r²SCAN DFPT permittivity and Born charges with their ground state (16 atoms, 3×3×3 k-mesh, further k-points of its own for the field's response): 54 s on 16 vCPUs (Intel Xeon).", "r²SCAN+rVV10 single point with band energies (16 atoms, 16 k-points, bands at 49 k-points): 17 s on 16 vCPUs (AMD EPYC).", "Together these used 45 vCPU-minutes."]}}